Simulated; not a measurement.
{"material": "amorphous Al₀.₆Mg₀.₄O₁.₁₁N₀.₁₂ on GaN", "family": "amorphous insulators on GaN and silicon carbide", "design": {"channel": "GaN", "host": "Al", "guest": "Mg", "share": 0.4, "nitrogen": 0.1}, "what": "one cell of amorphous Al₀.₆Mg₀.₄O₁.₁₁N₀.₁₂", "formula": "Al35Mg23N7O65", "method": "Quenched from the melt with the learned potential PET-MAD, which also gave the vibrations, and relaxed with its cell in r²SCAN (our DFT code). The gap with vibrations is from one snapshot, so its difference from the gap at rest is noisy. A gap is at Γ. It passes over one filled level for every 20 anions, and up to as many empty ones that are spread over fewer than ten atoms. The optical permittivity is from r²SCAN in VASP.", "check_against_measurements": {"summary": "Barriers for holes were compared with 18 photoemission values from three groups, mostly of simple oxides on GaN. A change of insulator within one group's values was 0.63 eV off, against 1.03 eV for predicting no change, but among the metal oxides alone it was hardly better than predicting no change. Barriers for electrons failed the same check (1.6 eV off, no better than no change), and oxynitrides, the interface's own dipole and the other properties are unchecked.", "properties": {"barrier for holes": {"bar": "missed, with an error in a change of 0.63 eV, where 0.5 was allowed and predicting no change gives 1.03", "least_change_taken_as_resolved": "0.65 eV"}}, "failed": {"barrier for electrons": "an error in a change of 1.63 eV, against a bar of 0.50 and 1.60 for predicting no change"}}, "known_limit": "Against 12 measured cases on GaN and SiC, ten of this method's conduction edges were within about 0.8 eV, as often high as low. MgO's was about 3 eV too low, and that of an oxide of Al and Ti 1.5 eV too high. So a change in the barrier for electrons between insulators was no better than predicting none.", "caveats": ["By our own rule, a cell is partly crystallised if its cations' strongest Bragg peak is over half a perfect crystal's. Glassy ones have 0.15 to 0.4 of it, and some lie between.", "The hybrid's gaps of these glasses can miss those of real films by about 2 eV either way. Silica's is 9.9 eV against a measured 8.9 (Afanas'ev and Stesmans, 2000), and MgO's barriers on GaN are 2.3 eV for holes and 0.1 for electrons, against a measured 1.2 and 2.8 (Supardan and colleagues, 2019)."], "quench_ps": 14.7, "partly_crystallised": false, "density_g_cm3": 2.921, "optical_permittivity_zz": 2.886, "gap_ev": {"r2scan": 3.703, "hse06": 4.605, "dielectric_dependent_pbe0": 6.194, "dielectric_dependent_pbe0_with_vibrations": 5.925}, "cations": {"Al": {"anions_around": 4.286, "median_bond_angstrom": 1.803}, "Mg": {"anions_around": 4.652, "median_bond_angstrom": 2.044}}, "largest_force_left_ev_angstrom": 0.033, "structure_from_learned_potential": {"lattice_angstrom": [[11.475, 0.0, 0.0], [0.0, 11.475, 0.0], [0.0, 0.0, 11.475]], "sites_fractional": [["O", 0.302, 0.1735, 0.703], ["O", 0.4281, 0.3401, 0.5478], ["O", 0.3197, 0.9337, 0.8566], ["O", 0.0308, 0.9096, 0.0329], ["Al", 0.8556, 0.5768, 0.9304], ["O", 0.8456, 0.9441, 0.7648], ["O", 0.3752, 0.0131, 0.1958], ["Mg", 0.6236, 0.6653, 0.6117], ["O", 0.4531, 0.1396, 0.9366], ["Al", 0.181, 0.6645, 0.0124], ["Mg", 0.7387, 0.8155, 0.2182], ["Mg", 0.1634, 0.6787, 0.5135], ["Mg", 0.3489, 0.5256, 0.8425], ["Al", 0.3518, 0.5405, 0.3354], ["Al", 0.0559, 0.6995, 0.2438], ["Al", 0.664, 0.5546, 0.0661], ["N", 0.5269, 0.5431, 0.7302], ["O", 0.2597, 0.4694, 0.6954], ["Al", 0.6267, 0.4396, 0.805], ["Al", 0.5703, 0.6616, 0.8475], ["O", 0.6496, 0.9495, 0.5672], ["O", 0.7737, 0.6233, 0.5499], ["O", 0.7409, 0.3449, 0.7632], ["O", 0.1144, 0.2679, 0.8041], ["Al", 0.0144, 0.4596, 0.3234], ["Mg", 0.3702, 0.2823, 0.2711], ["O", 0.2816, 0.5514, 0.4729], ["Mg", 0.749, 0.2914, 0.9412], ["O", 0.2676, 0.7704, 0.6107], ["O", 0.1071, 0.3879, 0.4167], ["O", 0.4556, 0.1015, 0.5646], ["Al", 0.5916, 0.9004, 0.7011], ["O", 0.5833, 0.3485, 0.9215], ["O", 0.5468, 0.6503, 0.0118], ["Mg", 0.8848, 0.7521, 0.4638], ["Al", 0.1696, 0.4512, 0.5505], ["O", 0.4213, 0.7312, 0.8435], ["Al", 0.3062, 0.8037, 0.7592], ["O", 0.6137, 0.0526, 0.3824], ["O", 0.3022, 0.4338, 0.2433], ["Al", 0.8024, 0.5004, 0.4581], ["Al", 0.0794, 0.0203, 0.128], ["O", 0.9532, 0.9174, 0.528], ["O", 0.083, 0.9747, 0.7528], ["N", 0.6558, 0.7672, 0.757], ["O", 0.912, 0.2462, 0.9177], ["Al", 0.3449, 0.2103, 0.5475], ["O", 0.7567, 0.8238, 0.3836], ["Mg", 0.1308, 0.1283, 0.6894], ["O", 0.3861, 0.6673, 0.2481], ["N", 0.8734, 0.7342, 0.9221], ["O", 0.5693, 0.857, 0.2606], ["Al", 0.5171, 0.9571, 0.1577], ["O", 0.5977, 0.0858, 0.143], ["Mg", 0.1469, 0.936, 0.906], ["O", 0.898, 0.1816, 0.6665], ["O", 0.521, 0.7738, 0.4761], ["Al", 0.2665, 0.4184, 0.0917], ["O", 0.3617, 0.2855, 0.0893], ["O", 0.4357, 0.888, 0.668], ["Al", 0.9228, 0.222, 0.2502], ["Al", 0.0108, 0.4678, 0.0922], ["Mg", 0.2877, 0.8251, 0.2258], ["O", 0.9287, 0.5165, 0.806], ["O", 0.7739, 0.193, 0.2367], ["O", 0.3674, 0.8005, 0.0742], ["O", 0.0692, 0.5621, 0.5853], ["Al", 0.2887, 0.0387, 0.3261], ["Al", 0.809, 0.7968, 0.7941], ["O", 0.9152, 0.7356, 0.1824], ["O", 0.1611, 0.7473, 0.1438], ["Al", 0.7923, 0.2873, 0.6299], ["Mg", 0.0736, 0.2271, 0.9749], ["O", 0.5399, 0.2788, 0.3103], ["Mg", 0.0995, 0.9311, 0.4301], ["O", 0.6969, 0.4183, 0.3909], ["Mg", 0.403, 0.4942, 0.6025], ["Mg", 0.3314, 0.1145, 0.0556], ["O", 0.5782, 0.0239, 0.7861], ["Al", 0.1286, 0.227, 0.4437], ["Al", 0.838, 0.598, 0.2123], ["Al", 0.4477, 0.2919, 0.9557], ["N", 0.839, 0.5109, 0.0753], ["O", 0.9635, 0.3629, 0.2149], ["O", 0.7929, 0.9128, 0.0973], ["O", 0.0809, 0.7596, 0.3852], ["Mg", 0.963, 0.3467, 0.7916], ["O", 0.9808, 0.1912, 0.3868], ["O", 0.6966, 0.5524, 0.8971], ["O", 0.1264, 0.3687, 0.0532], ["Al", 0.2497, 0.3173, 0.7486], ["Al", 0.6279, 0.8939, 0.4163], ["O", 0.8607, 0.4086, 0.5682], ["Al", 0.587, 0.0608, 0.935], ["Mg", 0.7927, 0.0784, 0.101], ["O", 0.1895, 0.2968, 0.5815], ["O", 0.5352, 0.9289, 0.0028], ["Mg", 0.8511, 0.1047, 0.8221], ["Mg", 0.0301, 0.6688, 0.8286], ["O", 0.3467, 0.3552, 0.8643], ["Mg", 0.938, 0.093, 0.5199], ["O", 0.6799, 0.2188, 0.5522], ["O", 0.1839, 0.7463, 0.8654], ["N", 0.3045, 0.5587, 0.0174], ["O", 0.1526, 0.9845, 0.2623], ["O", 0.5853, 0.4466, 0.1359], ["O", 0.0801, 0.5489, 0.2149], ["O", 0.9369, 0.7478, 0.6954], ["O", 0.1719, 0.0841, 0.0186], ["Al", 0.4104, 0.6512, 0.0894], ["Al", 0.5919, 0.4272, 0.2814], ["Al", 0.9054, 0.8241, 0.0465], ["O", 0.0519, 0.5849, 0.9862], ["Al", 0.9698, 0.9016, 0.6805], ["N", 0.2824, 0.1833, 0.3885], ["O", 0.1129, 0.085, 0.5236], ["Mg", 0.912, 0.5653, 0.6451], ["O", 0.3114, 0.9048, 0.4068], ["O", 0.7258, 0.1212, 0.9465], ["N", 0.9003, 0.5677, 0.3558], ["O", 0.5017, 0.5195, 0.37], ["O", 0.6891, 0.6456, 0.2051], ["Al", 0.6319, 0.1589, 0.2714], ["Al", 0.3853, 0.8413, 0.529], ["O", 0.9676, 0.1222, 0.1409], ["Mg", 0.5762, 0.3314, 0.4788], ["Al", 0.4183, 0.8518, 0.9443], ["Mg", 0.4122, 0.0563, 0.7455], ["Al", 0.6005, 0.091, 0.5332], ["Mg", 0.5477, 0.6879, 0.3177]]}, "structure_after_r2scan": {"lattice_angstrom": [[11.631, 0.03, 0.03], [0.03, 11.565, -0.151], [0.03, -0.151, 11.164]], "sites_fractional": [["O", 0.3009, 0.1728, 0.6931], ["O", 0.4273, 0.3381, 0.5467], ["O", 0.3114, 0.931, 0.8646], ["O", 0.0293, 0.9124, 0.0348], ["Al", 0.8653, 0.5773, 0.9261], ["O", 0.846, 0.9439, 0.7661], ["O", 0.3787, 0.0335, 0.1961], ["Mg", 0.6125, 0.664, 0.6131], ["O", 0.4524, 0.139, 0.9321], ["Al", 0.1774, 0.6553, 0.9986], ["Mg", 0.7346, 0.8182, 0.213], ["Mg", 0.1687, 0.6801, 0.5132], ["Mg", 0.3558, 0.5194, 0.8438], ["Al", 0.3532, 0.5401, 0.3396], ["Al", 0.0622, 0.7013, 0.2349], ["Al", 0.6688, 0.5555, 0.0656], ["N", 0.523, 0.5441, 0.7336], ["O", 0.2594, 0.4689, 0.7005], ["Al", 0.626, 0.4428, 0.8047], ["Al", 0.5677, 0.6647, 0.8525], ["O", 0.6509, 0.9467, 0.5687], ["O", 0.7587, 0.6136, 0.5535], ["O", 0.7383, 0.3492, 0.759], ["O", 0.118, 0.2555, 0.8161], ["Al", 0.0134, 0.4642, 0.3266], ["Mg", 0.3683, 0.2805, 0.2717], ["O", 0.2823, 0.5509, 0.4799], ["Mg", 0.7474, 0.2974, 0.9443], ["O", 0.2722, 0.7747, 0.6079], ["O", 0.1086, 0.398, 0.4203], ["O", 0.468, 0.1042, 0.5652], ["Al", 0.5907, 0.9025, 0.7064], ["O", 0.58, 0.3483, 0.9167], ["O", 0.5428, 0.6467, 0.0175], ["Mg", 0.8617, 0.7507, 0.4845], ["Al", 0.1665, 0.4569, 0.5616], ["O", 0.4192, 0.7339, 0.8483], ["Al", 0.3054, 0.8026, 0.7615], ["O", 0.6207, 0.05, 0.3796], ["O", 0.303, 0.4331, 0.2463], ["Al", 0.7953, 0.4976, 0.4533], ["Al", 0.0803, 0.0225, 0.131], ["O", 0.9543, 0.9178, 0.5195], ["O", 0.0833, 0.965, 0.7471], ["N", 0.6523, 0.7691, 0.7612], ["O", 0.9094, 0.2493, 0.9217], ["Al", 0.3565, 0.204, 0.5433], ["O", 0.7498, 0.8171, 0.3838], ["Mg", 0.1349, 0.1198, 0.6934], ["O", 0.3822, 0.6662, 0.2547], ["N", 0.8822, 0.7324, 0.9129], ["O", 0.5666, 0.857, 0.2591], ["Al", 0.5077, 0.9538, 0.1566], ["O", 0.5969, 0.079, 0.1353], ["Mg", 0.1423, 0.9322, 0.9062], ["O", 0.8979, 0.1861, 0.6682], ["O", 0.5191, 0.7744, 0.4774], ["Al", 0.2655, 0.419, 0.0917], ["O", 0.3605, 0.2874, 0.0869], ["O", 0.4363, 0.8943, 0.6737], ["Al", 0.9195, 0.2271, 0.2537], ["Al", 0.0095, 0.4658, 0.0887], ["Mg", 0.272, 0.8135, 0.2432], ["O", 0.9278, 0.5066, 0.7968], ["O", 0.7736, 0.1913, 0.237], ["O", 0.3762, 0.8112, 0.0927], ["O", 0.074, 0.576, 0.6065], ["Al", 0.2892, 0.0436, 0.3265], ["Al", 0.8062, 0.7962, 0.7915], ["O", 0.9208, 0.7381, 0.1828], ["O", 0.1617, 0.7449, 0.1281], ["Al", 0.7954, 0.2905, 0.6256], ["Mg", 0.068, 0.2234, 0.9848], ["O", 0.538, 0.2742, 0.3068], ["Mg", 0.1059, 0.9315, 0.4317], ["O", 0.6925, 0.4123, 0.3899], ["Mg", 0.4011, 0.4919, 0.6031], ["Mg", 0.3275, 0.1182, 0.0503], ["O", 0.5861, 0.0304, 0.7884], ["Al", 0.1266, 0.2336, 0.4524], ["Al", 0.8426, 0.6041, 0.2141], ["Al", 0.4477, 0.2909, 0.9522], ["N", 0.8448, 0.5137, 0.0737], ["O", 0.9597, 0.3658, 0.2171], ["O", 0.7965, 0.9126, 0.0938], ["O", 0.1207, 0.7617, 0.3693], ["Mg", 0.9703, 0.3358, 0.7889], ["O", 0.9811, 0.2006, 0.3917], ["O", 0.6984, 0.5552, 0.8977], ["O", 0.1272, 0.3675, 0.0567], ["Al", 0.2431, 0.3147, 0.7486], ["Al", 0.6246, 0.8924, 0.4148], ["O", 0.863, 0.406, 0.557], ["Al", 0.589, 0.0636, 0.9465], ["Mg", 0.8005, 0.0772, 0.0982], ["O", 0.1616, 0.3055, 0.5984], ["O", 0.5333, 0.9275, 0.9971], ["Mg", 0.8435, 0.1076, 0.8202], ["Mg", 0.0421, 0.6483, 0.798], ["O", 0.3469, 0.3507, 0.8604], ["Mg", 0.9421, 0.0944, 0.5181], ["O", 0.6861, 0.217, 0.5491], ["O", 0.1839, 0.7374, 0.8547], ["N", 0.3038, 0.5586, 0.0176], ["O", 0.1558, 0.9852, 0.2637], ["O", 0.5988, 0.4422, 0.1324], ["O", 0.0761, 0.5504, 0.2134], ["O", 0.9206, 0.7481, 0.6733], ["O", 0.1699, 0.0841, 0.0207], ["Al", 0.4051, 0.6566, 0.092], ["Al", 0.5888, 0.4211, 0.2797], ["Al", 0.9093, 0.8233, 0.0432], ["O", 0.0526, 0.574, 0.9732], ["Al", 0.9659, 0.8996, 0.6761], ["N", 0.2793, 0.188, 0.3946], ["O", 0.1117, 0.0864, 0.5233], ["Mg", 0.9058, 0.558, 0.6367], ["O", 0.3177, 0.9134, 0.4082], ["O", 0.7257, 0.1278, 0.9497], ["N", 0.8998, 0.5729, 0.3637], ["O", 0.502, 0.5196, 0.3696], ["O", 0.6941, 0.6488, 0.2029], ["Al", 0.6321, 0.1549, 0.2669], ["Al", 0.3877, 0.8463, 0.5304], ["O", 0.9703, 0.1258, 0.1427], ["Mg", 0.5769, 0.3249, 0.4817], ["Al", 0.4122, 0.8547, 0.9508], ["Mg", 0.4201, 0.066, 0.7507], ["Al", 0.6109, 0.0886, 0.5353], ["Mg", 0.5482, 0.6872, 0.3156]]}, "run_times": ["r²SCAN and HSE06 on the channel's crystal in our DFT code (4 atoms): 11 s on 16 vCPUs (Intel Xeon).", "melt, quench and vibrations of the glass with PET-MAD, 6 runs (130 atoms): 2,244 to 2,586 s each on 4 vCPUs (AMD EPYC).", "r²SCAN relaxation of the glass in our DFT code, 6 runs (130 atoms): 217 to 1,119 s each on 16 vCPUs (Intel Xeon).", "levels of the glass in our DFT code, once with HSE06 and twice with dielectric-dependent PBE0, 6 runs (130 atoms): 269 to 366 s each on 16 vCPUs (Intel Xeon).", "melt and quench of the insulator on the channel with PET-MAD, 10 runs (311 atoms): 1,454 to 2,115 s each on 16 vCPUs (AMD EPYC).", "r²SCAN relaxation of the stack in our DFT code, 10 runs (401 atoms): 315 to 1,125 s each on 16 vCPUs (Intel Xeon)."]}